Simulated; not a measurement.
{"formula": "Rh2TiIn", "space_group": "I4/mmm", "property": "plasma frequency and Fermi velocity", "method": {"name": "r²SCAN", "program": "The DFT code and BoltzTraP2 26.3.1", "known_error": "In our tests on 28 metals, its plasma frequencies missed the measured ones by 13% in the median and were mostly too high, most of all in the magnets Fe and FeSn, at 1.7 and 2.6 times the measured."}, "notes": ["BoltzTraP2 interpolated the bands from 725 irreducible k-points. The sums over the Fermi surface are at 300 K, without spin–orbit coupling. The plasma frequency is Drude's, unscreened. All electrons are taken to have one mean free path λ, which isn't calculated. Correlations that make electrons heavier are left out."], "caution": "Some of these results are doubtful; see the notes after them.", "values": {"plasma_frequency_eV": 4.29, "rms_fermi_velocity_1e5_m_per_s": 5.88, "resistivity_times_mean_free_path_1e-16_ohm_m2": 15.9, "lowest_plasma_frequency_eV": 1.58, "highest_plasma_frequency_eV": 7.08, "resistivity_times_mean_free_path_along_best_axis_1e-16_ohm_m2": 5.95, "resistivity_times_mean_free_path_along_worst_axis_1e-16_ohm_m2": 98.8}, "structure": {"cell": {"a": 4.232, "c": 6.911}, "sites": [["Rh", "4d", 0, 0.5, 0.25], ["Ti", "2a", 0, 0, 0], ["In", "2b", 0, 0, 0.5]], "relaxed_in": "r²SCAN", "starting_structure": "a calculated one from the Open Quantum Materials Database"}, "ground_state": {"method": "r²SCAN", "program": "dft", "energy_above_hull_meV_per_atom": 0, "magnetic_order": "none"}, "notes_on_the_results": {"notes": ["The plasma frequency is 1.58 eV in the ab plane and 7.08 along c, with a root mean square of 4.29. On their own k-mesh, these sums have 0.31 states per eV and atom at the Fermi level.", "The resistivity times λ is 98.8 × 10⁻¹⁶ Ω m² in the ab plane and 5.95 along c, with a harmonic mean of 15.9.", "Its free electrons move almost only along one direction. Such a metal often opens a gap by a Peierls distortion, which needs a larger cell or less symmetry than the relaxation allows."]}, "run_times": {"this_property": ["r²SCAN single point with band energies, 5 runs (4 atoms, 9×9×9 k-mesh): from 9 s (bands at 114 k-points) to 19 s (bands at 725 k-points) on 4 vCPUs (AMD EPYC), summing to 64 s.", "BoltzTraP2, band interpolation and Boltzmann transport, 3 runs (4 atoms, 4 bands): from 6 s (301 irreducible k-points) to 8 s (725 irreducible k-points) on 4 vCPUs (Intel Xeon), summing to 21 s.", "Together these used 5.7 vCPU-minutes."]}}